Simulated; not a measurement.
{"formula": "Y6GeC2Se3", "space_group": "C2/m", "property": "Bader charges", "method": {"name": "r²SCAN, with Bader's analysis of the density", "program": "our DFT code", "known_error": "In our tests on over 100 crystals, our DFT code's and VASP's mean charges of an element differed by 0.01 e in the median, and by about 0.3 e at most, in perchlorates, where our DFT code's match a calculation with all the electrons."}, "notes": ["Sites are numbered by element in the order of the structure's list, and are given only where an element's atoms differ by 0.05 e or more.", "A Bader charge is not an oxidation state: in a salt it's usually smaller, and in an alloy it also counts how the atoms share the space.", "Our own script averages the atoms' charges, and gives any maximum of the density on a bond between two like atoms of a non-metal or metalloid to those atoms.", "Electrons between the atoms, as in an electride, count as an atom's unless the density has a maximum there."], "structure": {"cell": {"a": 17.401, "b": 3.862, "c": 8.08, "beta": 105.11}, "sites": [["Y", "4i", 0.1684, 0, 0.1221], ["Y", "4i", 0.1792, 0, 0.5586], ["Y", "4i", 0.4827, 0, 0.7438], ["Ge", "2a", 0, 0, 0], ["C", "4i", 0.3285, 0, 0.6581], ["Se", "2c", 0, 0, 0.5], ["Se", "4i", 0.3363, 0, 0.1692]], "relaxed_in": "r²SCAN", "starting_structure": "a calculated one from the Alexandria database"}, "values": {"mean_charges_e": {"Y": 1.82, "Ge": -1.98, "C": -2.31, "Se": -1.44}, "charges_of_unlike_sites_e": {"Y1": 1.85, "Y2": 1.85, "Y3": 1.76}, "mean_basin_volumes_Å3": {"Y": 15.2, "Ge": 31.6, "C": 22.7, "Se": 31.4}}, "ground_state": {"method": "r²SCAN", "program": "our DFT code", "energy_above_hull_meV_per_atom": 51, "magnetic_order": "none"}, "run_times": {"this_property": ["Our DFT code, r²SCAN single point with Bader charges (12 atoms, 405 k-points): 19 s on 16 vCPUs (AMD EPYC)."]}}